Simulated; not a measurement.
{"formula": "Sr2Ga5Sn", "space_group": "Cmcm", "property": "relaxed structure and formation energy", "method": {"name": "r²SCAN", "program": "dft", "known_error": "On alloys and other crystals with few anions or none in our tests, it missed measured formation enthalpies by 0.05 eV per atom and volumes by 1.5% on average. Its competing phases and elements may have used any of our builds. Put on one zero, their energies agreed within 0.13 meV per atom in nine of ten, but about one magnetic run in fifty ended in another state."}, "notes": ["The values with spin–orbit coupling rest on a further run, with no atom moved. All the others leave it out.", "The hull is built from a list of measured and predicted phases of these elements, in the same method. Most of those were relaxed by a learned potential and then loosely by DFT, which in a few left the potential's cell as it was.", "The states at the Fermi level are averaged over about 0.1 eV.", "A label such as Sr1 counts that element's sites, in the structure's order.", "The formation energy is relative to fcc Sr (ferromagnetic in r²SCAN, unlike the real metal; the moments lower that metal by about 8 meV per Sr atom), α-Ga and grey Sn.", "Our list of phases has no other structure of this formula, so none was compared.", "r²SCAN puts grey tin, the reference for Sn, about 0.1 eV per atom too far below white tin, the metal (against the real difference in Mehl et al., arXiv:2010.07168). So a metal's formation energy can be about 0.1 eV too high for each Sn atom, as our fit to measured intermetallics also finds, with a wide scatter. That changes its energy above the hull only where elemental Sn is a competing phase."], "caution": "Some of these results are doubtful; see the notes after them.", "structure": {"cell": {"a": 4.496, "b": 18.818, "c": 9.049}, "sites": [["Sr", "4a", 0, 0, 0], ["Sr", "4c", 0, 0.2081, 0.25], ["Ga", "4c", 0, 0.4219, 0.25], ["Ga", "8f", 0, 0.1782, 0.612], ["Ga", "8f", 0, 0.3535, 0.4999], ["Sn", "4c", 0, 0.5679, 0.25]], "relaxed_in": "r²SCAN", "before_relaxation": {"source": "a calculated one from the Alexandria database", "space_group": "Cmcm", "cell": {"a": 4.993, "b": 16.997, "c": 9.206}, "sites": [["Sr", "4a", 0, 0, 0], ["Sr", "4c", 0, 0.1975, 0.25], ["Ga", "4c", 0, 0.3933, 0.25], ["Ga", "8f", 0, 0.1864, 0.6062], ["Ga", "8f", 0, 0.3404, 0.5161], ["Sn", "4c", 0, 0.5546, 0.25]]}}, "values": {"formation_energy_eV_per_atom": -0.476, "energy_above_hull_meV_per_atom": 62, "cohesive_energy_eV_per_atom": 3.11, "band_gap_eV": 0.0, "states_at_fermi_level_per_eV_per_atom": 0.3, "unenhanced_sommerfeld_coefficient_mJ_per_K2_per_mol_of_atoms": 0.7, "density_g_per_cm3": 5.57, "volume_Å3_per_atom": 23.92, "magnetic_order": "none", "formation_energy_with_spin_orbit_eV_per_atom": -0.476, "band_gap_with_spin_orbit_eV": 0.0, "states_at_fermi_level_with_spin_orbit_per_eV_per_atom": 0.3, "dimensions_of_bonding": 3, "is_polar": false, "nearest_neighbours_Å": {"Ga–Ga": 2.5, "Ga–Sn": 2.7, "Sr–Ga": 3.32, "Sr–Sn": 3.44}, "neighbours": {"Sr1": "4 Sn at 3.44 Å and 10 Ga (2 at 3.50, 4 at 3.51 and 4 at 3.56 Å)", "Sr2": "12 Ga at 3.32 to 3.55 Å and 2 Sn at 3.47 Å", "Ga1": "6 Ga (2 at 2.60 and 4 at 3.19 Å), 1 Sn at 2.75 Å and 4 Sr at 3.51 Å", "Ga2": "6 Ga (3 at 2.50 to 2.54 and 3 at 3.19 to 3.45 Å) and 4 Sr (1 at 3.32, 2 at 3.35 and 1 at 3.50 Å)", "Ga3": "3 Ga (2 at 2.54 and 1 at 2.60 Å), 1 Sn at 2.70 Å and 5 Sr (2 at 3.39, 1 at 3.55 and 2 at 3.56 Å) [1 more Ga at 3.45 Å]", "Sn": "3 Ga (2 at 2.70 and 1 at 2.75 Å) and 6 Sr (4 at 3.44 and 2 at 3.47 Å)"}, "lowest_mixture_of_other_formulas": [{"formula": "SrGa4", "space_group": "I4/mmm", "share_of_atoms": 0.625, "formation_energy_eV_per_atom": -0.479, "structure_is_from": "the Materials Project"}, {"formula": "SrGaSn", "space_group": "P6_3/mmc", "share_of_atoms": 0.375, "formation_energy_eV_per_atom": -0.635, "structure_is_from": "the Materials Project"}], "energy_above_that_mixture_meV_per_atom": 62}, "notes_on_the_results": {"notes": ["DFT reaches this structure both by itself and after a learned potential has taken the relaxation's first steps. No distortion of lower symmetry was looked for, except any that an order of spins or orbitals brings, so the crystal may be unstable against one.", "The crystal's relaxation moved far from the starting structure.", "No moments survive from a start with parallel spins.", "Its electrons could fill whole bands, but these overlap the next by at least 1.56 eV."]}, "run_times": {"relaxation_and_ground_state": ["The learned potential PET-MAD, first guess at the structure, which DFT may not use (16 atoms): 17 s on 4 vCPUs (Intel Xeon).", "r²SCAN single point, 3 runs (16 atoms): from 12 s (24 k-points, spin-polarised) to 14 s (80 k-points, light settings) on 4 vCPUs, summing to 39 s.", "r²SCAN single point, 2 runs (16 atoms): 10 s (80 k-points, spin-polarised, light settings) and 19 s (270 k-points) on 16 vCPUs (Intel Xeon).", "r²SCAN relaxation, 5 runs (16 atoms): from 9 s (48 k-points, 4 steps) to 59 s (120 k-points, 12 steps) on 16 vCPUs, summing to 2.7 min.", "r²SCAN single point with band energies (16 atoms, 144 k-points, bands at 142 k-points): 44 s on 16 vCPUs (Intel Xeon).", "r²SCAN single point with density of states (16 atoms, 80 k-points, 640-point k-mesh for the density of states): 17 s on 16 vCPUs (Intel Xeon).", "r²SCAN+SOC single point with density of states (16 atoms, 80 k-points, 640-point k-mesh for the density of states): 92 s on 16 vCPUs (Intel Xeon).", "Together these used 95 vCPU-minutes."]}}